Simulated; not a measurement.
{"film": "amorphous In–Ga–Zn oxide (In:Ga:Zn = 3:2:1)", "defect": "an oxygen vacancy", "method": "Plane-wave PAW DFT in VASP 6.6.1, with the potentials In_d, Ga_d_GW, Zn, O and H, at 450 eV, in a periodic amorphous cell of about 72 metal atoms, made self-consistent at the one k-point (¼, ¼, ¼). Each run begins with a rough one in PBEsol, which in a charged cell gives a BRMIX warning, as it starts from neutral atoms. Every run is a single point at a structure that r²SCAN relaxed in our DFT code, in a cell that a learned potential had quenched. A defect's structure is a minimum from a search about one site. It needn't be the lowest there, nor its charge the stable one. The cell has one defect for about 100 O, and a uniform background cancels any charge. Its O are matched to the perfect film's by the least movement, which also names any vacant site, and a distance from the defect is from the nearest of that site and its H. r²SCAN and LAK are meta-GGAs, and HSE06 is a screened hybrid. A shift is a core electron's binding energy, as XPS sees it, less its element's mean in the perfect cell. An initial-state shift has no hole, and is that of the depth of r²SCAN's 1s level, for the metals too. A shift with the hole comes from the cost in total energy of taking an electron from one atom's O 1s, In 3d, Ga 2p or Zn 2p shell and out of the cell, while the valence electrons relax, without spin, and the atoms and the other core electrons are held. That cost less the 1s level's depth is set against its mean over eight O, or two atoms of that metal, drawn at random from the perfect cell, and the difference is added to the initial-state shift. A defect's cell is aligned with the perfect one on the levels of the half of the atoms that lie furthest from the defect. The atoms described are any hydroxyl's O, the nearest metal to any H on metal and, where electrons are trapped, the nearby metal or pair of metals whose spheres gain most s electrons in r²SCAN. Beside an H, those must also match the metals that hold the electrons in our DFT code. If that leaves no O or no metal, the most changed one is added, which is that within 4 Å whose 1s level the defect moves most, up or down. In, Ga and Zn count as bonded to O within 2.65, 2.35 and 2.5 Å, and to H within 2.45, 2.2 and 2.25, and H to O within 1.3.", "film's_making": "The film is modelled by 8 cubic, periodic and stoichiometric cells of 174 atoms, with no surface and no hydrogen of their own. A learned potential cooled each from a melt, at 10 K/ps from 1,900 to 700 K, at no pressure. r²SCAN relaxed the cells to zero pressure, though a cube keeps a shear stress of about 1 GPa, and aged them: it put a vacancy (neutral, and +2) or a proton at each O, or a hydride beside each metal atom, relaxed, undid that and relaxed again, and kept any form that was over 0.04 eV lower with no O–O or metal–metal bond. A wider search can still find lower ones. A sputtered or ALD film isn't made so, and its structure may differ.", "known_errors": "An initial-state shift can have the wrong sign beside a defect: in our first 450 or so defects, r²SCAN's hole added 0.4 to 1.0 eV at a hydroxyl, and took 0.3 to 1.0 eV from a metal with trapped electrons, 0.2 ± 0.1 from a hydride's metal and 0.1 ± 0.2 from an O beside a vacancy. Beside a charged defect that was alone, with no free carriers, the shifts would be roughly 0.2 eV higher for each positive charge and lower for each negative one, which can be 100% of them, and that isn't added. The few drawn atoms leave the zero of the shifts with a hole unsure by about 0.04 eV, or 8% of a shift of 0.5 eV. In five defects' cells, a cutoff of 600 eV or four k-points moved r²SCAN's shifts by at most 0.01 eV, or 2% of their mean size. Between gases, such shifts were within about 5% of those of PySCF with all electrons, though each metal had only two or three gases. No larger cell was tried, and no second code has repeated a film.", "lab_check": "Against hydroxyls' measured O 1s shifts in eight crystalline hydroxides and oxyhydroxides, r²SCAN's were 14% (0.16 eV) off on average, mostly too small, which passes our bar of 25%. LAK's and HSE06's were 12% off. In amorphous InGaZnO₄, ZnGa₂O₄ and ZnAl₂O₄, seven separations of O 1s from a metal's line, less the same in that metal's own oxide, were 92% (0.23 eV) off in r²SCAN, which misses that bar, though the sources themselves scatter by 0.1 to 0.3 eV. The shifts of metal–metal bonds in GaSe and InSe had the right sign and were 33% too small, but are too few for a test. No shift at a vacancy or a hydride was checked.", "series": "XPS shifts: oxygen vacancies in amorphous In–Ga–Zn oxide (In:Ga:Zn = 3:2:1)", "cell": {"name": "cell 2, site 113", "atoms_with_no_defect": "In36 Ga24 Zn12 O102", "side_Å": 13.08, "film's_density_g/cm³": 6.15}, "charge": "0", "metals_about_the_vacant_site_in_the_perfect_film": "In2Ga2", "atoms_within_4_Å_of_the_defect_or_described_below,_by_their_numbers_in_this_cell,_xyz_in_Å": "the vacant site: 0.00 0.00 0.00; In 19: -1.75 0.27 -0.61; Ga 48: 0.00 1.95 0.95; In 2: 1.03 -1.06 1.78; Ga 47: 2.08 0.39 -1.08; O 90: 1.76 1.59 0.39; O 114: -0.22 0.58 2.35; O 107: 1.12 -0.92 -2.09; O 165: 2.52 -0.94 0.28; O 146: 0.17 -2.67 0.49; In 14: -0.34 -2.36 -1.57; O 136: -1.15 0.92 -2.72; O 147: 1.38 1.69 -2.32; O 134: -0.85 3.17 -0.22; O 110: -2.21 -1.46 -1.97; O 98: -3.05 0.20 1.26; Ga 59: 0.57 0.28 -3.44; O 104: -0.92 -1.95 2.93; Ga 53: -1.40 -3.05 1.55; In 4: -2.13 -0.08 3.11; Ga 56: 3.13 1.56 1.60; In 27: -0.67 2.91 -2.48; O 123: 2.41 0.62 3.02; O 106: -3.61 1.04 -1.21; O 96: 0.41 3.02 2.51; O 125: -2.87 -2.70 0.61", "about_this_form": ["In r²SCAN this form's highest filled level lies 0.3 to 0.7 eV under the conduction edge. "], "atoms": [{"line": "O 1s of atom 90", "is": "the most changed O within 4 Å", "neighbours_(and_how_many_O_each_metal_has)": "Ga at 1.83 Å (4 O), Ga at 1.88 Å (4 O), Ga at 1.92 Å (5 O)", "from_the_defect_Å": 2.4, "in_the_perfect_film": "Ga at 1.80 Å (4 O), Ga at 1.88 Å (5 O), Ga at 1.96 Å (6 O)", "moved_from_there_Å": 0.21, "initial-state_shift_in_r²SCAN_eV": 0.58, "of_which_the_change_from_the_perfect_film_eV": 0.36, "shift_with_the_hole_eV": {"r²SCAN": 0.82, "LAK": 0.8, "HSE06": 0.83}}, {"line": "In 3d of atom 19", "is": "a metal with a share of the trapped electrons", "neighbours": "O at 2.10, 2.25, 2.27 and 2.29 Å; nearest metal Ga at 2.88 Å", "from_the_defect_Å": 1.88, "in_the_perfect_film": "O at 2.06, 2.09, 2.16, 2.20, 2.21 and 2.41 Å; nearest metal Ga at 3.05 Å", "moved_from_there_Å": 0.22, "s_electrons_gained_in_r²SCAN": 0.2, "initial-state_shift_in_r²SCAN_eV": 0.05, "of_which_the_change_from_the_perfect_film_eV": 0.18, "shift_with_the_hole_eV": {"r²SCAN": -0.7, "LAK": -0.71, "HSE06": -0.81}}], "other_atoms_within_4_Å": {"columns": "the atom (and its neighbours), its distance from the defect in Å, its initial-state shift in r²SCAN, and the change in that from the perfect film, in eV", "rows": ["Ga 48 (4 O, was 5 O) 2.17 0.68 0.23", "In 2 (6 O) 2.32 0.65 0.50", "Ga 47 (5 O, was 6 O) 2.37 -0.25 0.22", "O 114 (In2GaZn) 2.43 0.59 0.33", "O 107 (InGa2) 2.54 0.03 0.17", "O 165 (InGa2) 2.70 0.15 0.27", "O 146 (In3Ga) 2.72 0.78 0.11", "In 14 (5 O) 2.86 0.25 -0.05", "O 136 (In3Ga) 3.09 -0.03 -0.10", "O 147 (InGa2Zn) 3.18 -0.57 0.03", "O 134 (In2GaZn) 3.29 0.35 -0.04", "O 110 (In3Ga) 3.30 0.24 0.04", "O 98 (In3Zn) 3.30 0.04 -0.11", "Ga 59 (5 O) 3.50 -0.24 -0.07", "O 104 (In3Ga) 3.64 0.31 0.01", "Ga 53 (4 O) 3.70 0.17 0.10", "In 4 (6 O) 3.77 0.15 -0.05", "Ga 56 (4 O) 3.85 0.54 0.25", "In 27 (6 O) 3.88 -0.23 0.10", "O 123 (In2GaZn, was InGaZn) 3.91 0.69 0.29", "O 106 (In3, was In4) 3.95 -0.36 -0.23", "O 96 (Ga2Zn2) 3.95 0.48 0.08", "O 125 (Ga2Zn) 3.99 -0.34 0.03"]}, "initial-state_shifts_in_r²SCAN_of_the_cell's_101_O": {"mean_change_from_the_perfect_film_of_the_15_within_4_Å_eV": 0.08, "greatest_eV": {"here": 0.97, "at_the_same_sites_in_the_perfect_film": 0.97}, "number_over_+0.8_eV": {"here": 3, "at_the_same_sites_in_the_perfect_film": 3}}, "mean_seconds_for_one_hole_on_16_vCPUs,_with_the_last_two_starting_from_r²SCAN's_orbitals": {"the start in PBEsol": 289, "r²SCAN": 474, "LAK": 505, "HSE06": 2632}, "run_times": ["r²SCAN ground state, with core levels and field gradients, in VASP, 2 runs (173 to 174 atoms): 671 to 770 s each on 16 vCPUs (AMD EPYC, Intel Xeon).", "single points with a core hole in r²SCAN, then LAK, then HSE06, in VASP, 2 runs (173 atoms): 3,405 to 4,400 s each on 16 vCPUs (AMD EPYC, Intel Xeon).", "LAK ground state, with core levels and field gradients, in VASP (173 atoms): 813 s on 16 vCPUs (AMD EPYC).", "HSE06 ground state, with core levels and field gradients, in VASP (173 atoms): 4,365 s on 16 vCPUs (AMD EPYC)."]}